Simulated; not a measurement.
{"formula": "InCr(BO3)2", "space_group": "R-3", "property": "band gap", "method": {"name": "HSE06, without phonons or spin–orbit coupling", "program": "dft", "known_error": "In our tests on 44 magnetic insulators of 3d metals, HSE06 missed the measured gap, mostly an edge of absorption, by 0.7 eV on average, and was usually too wide."}, "notes": ["The least direct gap is taken within one spin.", "HSE06's band edges were sought on its k-mesh, at points where the ground state's bands lie at or near their edges, and where its own levels pointed to a narrower gap. So a place that symmetry doesn't fix is usually taken from those bands, and is only rough.", "Excitations within a partly filled d shell can absorb light far below this gap.", "HSE06 with spin–orbit coupling isn't set up here for magnets.", "Spin–orbit coupling, which is left out, may change this gap.", "Coordinates of k are in the reciprocal axes of the conventional cell.", "The remaining notes are on the crystal's structure and ground state.", "r²SCAN+U can choose the wrong magnetic order, or give one to a crystal that really has none."], "caution": "The crystal's structure or ground state is in some doubt; see the notes after the results.", "values": {"band_gap_eV": 5.02, "gap_type": "indirect, but nearly direct", "valence_top_at": "near k = (0.46, −0.17, 0.75)", "conduction_bottom_at": "near k = (0.43, −0.28, 0.92)", "least_direct_gap_eV": 5.03, "least_direct_gap_at": "near k = (0.43, −0.23, 0.84)", "band_gap_with_spin_orbit_eV": null, "sizes_of_the_largest_moments_within_atomic_spheres_μB": {"Cr": 2.5}}, "structure": {"cell": {"a": 4.711, "c": 14.91}, "sites": [["In", "3a", 0, 0, 0], ["Cr", "3b", 0, 0, 0.5], ["B", "6c", 0, 0, 0.2443], ["O", "18f", 0.0196, 0.3012, 0.2458]], "relaxed_in": "r²SCAN+U (U = 1 eV on Cr)", "starting_structure": "a calculated one, made by putting other elements into a structure from the Materials Project or the Crystallography Open Database and relaxing it with the learned potential PET-OMat"}, "ground_state": {"method": "r²SCAN+U", "program": "dft", "energy_above_hull_meV_per_atom": 0, "band_gap_eV": 3.52, "magnetic_order": "ferromagnetic", "kind_of_order_is_decided_in_this_method": false}, "notes_on_the_results": {"notes": ["At their nearest, the two edges' k-points lie 0.21 Å⁻¹ apart.", "Both edges belong to the majority spin.", "The remaining notes are on the crystal's structure and ground state.", "The magnetic order is undecided, since the lowest states are too close to rank with confidence.", "The gap depends on the order: in r²SCAN+U and on the same k-points, another state, with opposed spins and no net moment, has a gap that is 0.18 eV wider."]}, "run_times": {"this_property": ["HSE06 single point with band energies (10 atoms, 4×4×4 k-mesh, bands at 3 k-points, spin-polarised): 15 s on 16 vCPUs (AMD EPYC)."]}}